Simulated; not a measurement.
{"formula": "MgNi2SbO6", "space_group": "R3", "property": "Mössbauer parameters", "of": {"nucleus": "121Sb"}, "method": {"name": "r²SCAN", "program": "dft", "known_error": "In our tests its isomer shifts missed 16 measured ones by 0.5 mm/s on average, and its quadrupole couplings missed 83 measured ones of various elements, three of them Sb's, by 10% in the median."}, "notes": ["The parameters are for atoms at rest. Velocities are for the γ ray of 37.13 keV. They are calculated without the U, on the structure and in the magnetic order that r²SCAN+U gave. The coupling is eQVzz, for the ground level's tabulated quadrupole moment Q of −543 mb (Stone, IAEA, INDC(NDS)-0833, 2021).", "The hyperfine field rests on the calculated magnetic order, leaves out its orbital and dipolar parts, and isn't given as a value. At Sb in Pd₂MnSb it was 15% too large (Phys. Rev. C 13, OSTI 7362589).", "The isomer shift is against InSb, from the density at the nucleus by a straight line that is fitted to the measured shifts of 16 sites. In our tests that line put InSb itself at +0.47 mm/s, and not at zero. How well it ranks similar crystals hasn't been tested.", "Spin–orbit coupling is left out, which can move the gradients at and beside Sb. In our tests it moved some heavy elements' by next to nothing, and Bi's in Bi₂Se₃ by over half.", "The gradients are those of the magnetic state, whose order, uneven filling of the orbitals or slight distortion can give a site a gradient or an asymmetry that the structure's symmetry forbids.", "The remaining notes are on the crystal's structure and ground state.", "r²SCAN+U can choose the wrong magnetic order, or give one to a crystal that really has none."], "caution": "The crystal's structure or ground state is in some doubt; see the notes after the results.", "structure": {"cell": {"a": 5.081, "c": 13.834}, "sites": [["Mg", "3a", 0, 0, 0], ["Ni", "3a", 0, 0, 0.2021], ["Ni", "3a", 0, 0, 0.7067], ["Sb", "3a", 0, 0, 0.5074], ["O", "9b", 0.0045, 0.3096, 0.1082], ["O", "9b", 0.0423, 0.6805, 0.2708]], "relaxed_in": "r²SCAN+U (U = 2.4 eV on Ni)", "starting_structure": "a calculated one from the Alexandria database"}, "values": {"sites": {"Sb": {"isomer_shift_mm_per_s": 7.35, "quadrupole_coupling_mm_per_s": -0.94, "Vzz_1e21_V_per_m2": 2.15, "asymmetry": 0, "Vzz_axis": "along c", "contact_hyperfine_field_T": null}}}, "ground_state": {"method": "r²SCAN+U", "program": "dft", "energy_above_hull_meV_per_atom": 31, "magnetic_order": "ferromagnetic", "kind_of_order_is_decided_in_this_method": false}, "notes_on_the_results": {"notes": ["At Sb the calculation gives a contact hyperfine field of −2.6 T, counted as positive along the crystal's net spin moment.", "By Löwdin's projections, Sb's valence shell holds 1.02 s and 1.79 p electrons, of which the p orbital along the axis of Vzz holds 0.60 electrons, and the two across it 0.60 each on average. These counts move charge from anions to cations, so they compare only between sites with like neighbours, and to about 0.03 electron. In our tests an imbalance of under 0.2 electron followed the gradient poorly. In a few test crystals an s electron was worth about −19 mm/s of shift, and a p electron +1.", "The remaining notes are on the crystal's structure and ground state.", "The magnetic order is undecided, since the lowest states are too close to rank with confidence.", "The Ni ions lie on a symmetry axis and, by a rough count from the net moment, may have their d level partly filled, and no run started from a Jahn–Teller distortion that alternates from ion to ion. So r²SCAN+U could have missed a gap that needs such a distortion, or an order of the orbitals or charges.", "The electrons with a U may settle in several states, and this is the lowest that a search found in this cell.", "The crystal comes out as a metal with its U, which suits insulators: a U favours moments, and an order of charges or orbitals that would open a gap can be missed."]}, "run_times": {"this_property": ["r²SCAN single point (10 atoms, 98 k-points, spin-polarised): 25 s on 4 vCPUs (AMD EPYC).", "r²SCAN single point, 2 runs (10 atoms, 10×10×10 k-mesh, spin-polarised): 47 to 52 s each on 16 vCPUs (AMD EPYC).", "r²SCAN single point with electric field gradients, 2 runs (10 atoms, spin-polarised): 93 s (2,000 k-points) and 2.5 min (16×16×16 k-mesh) on 16 vCPUs (AMD EPYC).", "Together these used 92 vCPU-minutes."]}}